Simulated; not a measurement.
{"formula": "AuSbSe", "space_group": "C2/c", "property": "electric field gradients and quadrupole couplings", "method": {"name": "r²SCAN+rVV10", "program": "dft", "known_error": "These runs use's own PAW data, which differ from the ground state's."}, "notes": ["The gradients are for atoms at rest. Vzz is the tensor's principal value of largest size. A coupling is the size of eQVzz/h, for the isotope's tabulated quadrupole moment Q (Stone, IAEA, INDC(NDS)-0833, 2021).", "Spin–orbit coupling is left out, which can move the gradients at and beside Au and Sb. In our tests it moved some heavy elements' by next to nothing, and Bi's in Bi₂Se₃ by over half.", "The remaining notes are on the crystal's structure and ground state.", "Without spin–orbit coupling, a narrow gap in r²SCAN+rVV10 of a compound of Sb, Te, Hg or Tl can be too wide as well as too narrow."], "caution": "Some of these results are doubtful; see the notes after them.", "values": {"sites": {"Au": {"Vzz_1e21_V_per_m2": 26.8, "asymmetry": 0.47, "Vzz_axis": "at 88° to its shortest bond (to Se)", "isotope": "197Au", "quadrupole_coupling_size_MHz": 355, "highest_NQR_line_MHz": 184}, "Sb": {"Vzz_1e21_V_per_m2": 18.9, "asymmetry": 0.66, "isotope": "121Sb", "quadrupole_coupling_size_MHz": 248, "highest_NQR_line_MHz": 69.4}, "Se": {"Vzz_1e21_V_per_m2": 15.6, "asymmetry": 0.91}}}, "structure": {"cell": {"a": 11.485, "b": 4.456, "c": 11.889, "beta": 104.67}, "sites": [["Au", "8f", 0.1322, 0.2176, 0.1316], ["Sb", "8f", 0.0358, 0.2174, 0.9016], ["Se", "8f", 0.2008, 0.1337, 0.3546]], "relaxed_in": "r²SCAN+rVV10", "starting_structure": "a guess, made by putting other elements into another crystal's structure, and relaxing or resizing it with learned potentials"}, "ground_state": {"method": "r²SCAN+rVV10", "program": "dft", "energy_above_hull_meV_per_atom": 1, "magnetic_order": "none"}, "notes_on_the_results": {"notes": ["By Löwdin's projections in the DFT code, Au's d orbitals hold 9.59 electrons, and dxy + dx²−y² − (dxz + dyz)/2 − dz² is −0.19, with z along the axis of Vzz. These counts move charge from anions to cations, so they compare only between sites with like neighbours, and to about 0.03 electron. A positive imbalance makes Vzz more positive, but uneven p orbitals, which aren't counted, often outweigh it.", "The gradient at Au is less sure than the known error says. Those of linear gold(I) were 11 to 38% too small, and those of square-planar gold(III) up to 1.9 mm/s off, most of all where the measured one is near zero.", "Where the asymmetry is near 1, Vzz's sign and axis say little.", "The remaining notes are on the crystal's structure and ground state.", "Learned potentials relaxed some other structures of this formula and put them higher, and DFT didn't calculate them, so one may still be lower."]}, "run_times": {"this_property": ["r²SCAN+rVV10 single point with electric field gradients (12 atoms, 150 k-points): 54 s on 4 vCPUs (Intel Xeon).", "r²SCAN+rVV10 single point (12 atoms, 150 k-points): 31 s on 16 vCPUs (AMD EPYC).", "Together these used 12 vCPU-minutes."]}}